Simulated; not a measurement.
{"formula": "Ba3VS5", "space_group": "Pnma", "property": "electronic permittivity and Born charges", "method": {"name": "HSE06 perturbation theory, with the ions held, on the structure from r²SCAN+rVV10, in its magnetic order", "program": "dft", "known_error": "In our tests of HSE06 on 15 magnetic insulators, beside four in which it gave no value or didn't finish, the electronic permittivity was typically 6% from the measured one, and no crystal's mean error was much over 10%, except in two compounds of Eu, whose values were 20 and 51% too high."}, "notes": ["The indices and the reflectance, at normal incidence, hold well below the gap and above the vibrations, and the polarisability is by Clausius and Mossotti's relation. A single permittivity is a mean over directions, and the single index and the reflectance follow from the mean electronic permittivity. The principal indices are listed lowest first, and the birefringence is their spread.", "Tensors have x along a and y in the plane of a and b, and a Born tensor is that of the atom at its site's listed position, with a row for each direction of the field. An element's sites are numbered in the structure's order.", "The structure's stability wasn't tested in HSE06.", "The remaining notes are on the crystal's structure and ground state.", "Without a U, the gap in r²SCAN+rVV10 of a compound with moments on an open d shell can be several times too narrow.", "r²SCAN+rVV10 can choose the wrong magnetic order, or give one to a crystal that really has none."], "caution": "Some of these results are doubtful; see the notes after them.", "structure": {"cell": {"a": 11.946, "b": 9.568, "c": 8.63}, "sites": [["Ba", "4c", 0.0216, 0.25, 0.1078], ["Ba", "8d", 0.1817, 0.0205, 0.587], ["V", "4c", 0.4048, 0.25, 0.8088], ["S", "4c", 0.2247, 0.25, 0.8633], ["S", "4c", 0.2646, 0.25, 0.3215], ["S", "4c", 0.4929, 0.25, 0.0281], ["S", "8d", 0.0526, 0.559, 0.1841]], "relaxed_in": "r²SCAN+rVV10", "starting_structure": "a guess, made by putting other elements into another crystal's structure, and relaxing or resizing it with learned potentials"}, "values": {"electronic_permittivity": 5.45, "refractive_index": 2.33, "principal_refractive_indices": [2.305, 2.348, 2.351], "birefringence": 0.045, "reflectance_below_the_gap": 0.16, "electronic_polarisability_Å3_per_formula_unit": 35.2, "electronic_permittivity_tensor": [[5.53, 0, 0], [0, 5.51, 0], [0, 0, 5.31]], "born_charges_e": [{"site": "Ba1", "mean": 2.99, "tensor": [[2.95, 0, -0.3], [0, 2.89, 0], [0.27, 0, 3.15]]}, {"site": "Ba2", "mean": 2.58, "tensor": [[2.43, 0.17, 0.54], [0.15, 2.89, 0.15], [0.34, 0.11, 2.41]]}, {"site": "V", "mean": 2.95, "tensor": [[3.21, 0, 0.6], [0, 3.53, 0], [0.74, 0, 2.11]]}, {"site": "S1", "mean": -2.03, "tensor": [[-3.21, 0, 0.28], [0, -1.48, 0], [0.04, 0, -1.39]]}, {"site": "S2", "mean": -2.73, "tensor": [[-2.7, 0, 0.13], [0, -2.75, 0], [0.52, 0, -2.74]]}, {"site": "S3", "mean": -1.9, "tensor": [[-1.73, 0, -0.75], [0, -1.62, 0], [-0.74, 0, -2.34]]}, {"site": "S4", "mean": -2.22, "tensor": [[-1.69, -0.23, 0.04], [-0.5, -3.18, -0.99], [-0.07, -0.71, -1.8]]}]}, "ground_state": {"method": "r²SCAN+rVV10", "program": "dft", "energy_above_hull_meV_per_atom": 0, "magnetic_order": "antiferromagnetic"}, "notes_on_the_results": {"notes": ["Where the gap without exact exchange is narrow or closed, as it is here, HSE06's electronic permittivity can be far off."]}, "run_times": {"this_property": ["HSE06 single point (36 atoms, 12 k-points, spin-polarised): 2.1 min on 16 vCPUs (Intel Xeon).", "HSE06 DFPT permittivity and Born charges with their ground state (36 atoms, 12 k-points, further k-points of its own for the field's response, spin-polarised): 48 min on 32 vCPUs (Intel Xeon).", "Together these used 26 vCPU-hours."]}}